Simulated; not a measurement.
{"film": "amorphous Ga₂O₃", "defect": "one added H", "series": "Added H atoms in amorphous Ga₂O₃, from site to site", "method": "Plane-wave PAW DFT in our DFT code, at the one k-point (¼, ¼, ¼) and at the film's own fixed lattice. r²SCAN found the structures, with the middle of a smooth cutoff at 330 eV in the searches and then at 540 eV. HSE06, DD-PBE0 and HISS are single points at those structures, at 510 eV. DD-PBE0 has 1/ε∞ = 0.307 of exact exchange, by the film's calculated ε∞, and HISS is a double range-separated hybrid. An even number of electrons was relaxed without spin, and then tested for a lower magnetic state in r²SCAN, but in the hybrids only at saddles with a narrow gap. \"HSE06, relaxed\" is no single point, but has each structure converged again in HSE06. At each charge DFT relaxed starting structures about the site, and for a full shell that stayed there a learned potential proposed more. The lowest form at the site was taken, which needn't be the lowest in the cell. Where hops were searched, it then settled, step by step, into any lower minimum that it reaches with its electrons kept, either over less than 0.2 eV or, if that minimum is no hop away, by a way no higher than its lowest hop. Values are for the settled form unless they say otherwise. H was searched throughout one sphere, of radius 3.5 Å about an O, so its forms lie at different places. At +1 it's a hydroxyl. At −1 it was searched as H⁻ on metal, and separately as a hydroxyl beside two electrons that metals trap within 4.2 Å of the H, and a level takes the lower of those in each method unless it says otherwise. That second search mostly began by drawing two metals together as the O between them made way. It had no learned potential, hops or settling, so how fast its form arises is unknown, and charge 0 wasn't started from it. A formation energy has the Fermi level at the conduction edge, counts O from ½O₂ and H from ½H₂ at rest, and has Kumagai and Oba's correction for a charge's images. A level (q/q′) is the Fermi level at which those charges tie. Levels are counted from the same method's conduction edge in the perfect cell, with its atoms at rest, so a negative one is in the gap and a positive one in the band. That edge is at Γ, from a 2×2×2 mesh. Electrons that spread over more than a quarter of the atoms are the band's, and give no value. Atoms' shares and charges, lengths and harmonic wavenumbers are r²SCAN's. A free energy adds the ideal gas and three modes for each atom that comes or goes, and no other change in the film's vibrations or edges. To see whether the glass itself had relaxed, each full shell's form was undone, with any missing O put back in the best of up to 25 holes. A form one hop away wasn't, and may include such a gain. It's the end of one of the lowest few hops, and others may end lower. In, Ga and Zn count as bonded to O within 2.65, 2.35 and 2.5 Å, and to H within 2.45, 2.2 and 2.25. A bond to O is broken or made if it passes that by 0.15 Å on both sides. Coordinates are in Å from the O, the vacant site, the H or the middle of two H.", "film's_making": "The film is modelled by 8 cubic, periodic and stoichiometric cells of 180 atoms, with no surface and no hydrogen of their own. A learned potential cooled each from a melt, at 10 K/ps from 1,900 to 700 K, at no pressure. r²SCAN relaxed the cells to zero pressure, though a cube keeps a shear stress of about 1 GPa, and aged them: it put a vacancy (neutral, and +2) or a proton at each O, or a hydride beside each metal atom, relaxed, undid that and relaxed again, and kept any form that was over 0.04 eV lower with no O–O or metal–metal bond. A wider search can still find lower ones. A sputtered or ALD film isn't made so, and its structure may differ.", "known_errors": "At 34 sites r²SCAN's search was repeated with twice the effort and another seed. Of their 60 forms, 49 kept their energy within 0.05 eV. Seven came out lower, by up to 0.4 eV (about 30% of r²SCAN's gap), and four higher, by up to 0.75. Forms in five compositions were relaxed again in cells eight times as large, in r²SCAN at the lower cutoff and with no new search. Some bare vacancies then gave their electrons to the band, and fell by 0.4 to 1.5 eV (30% of r²SCAN's gap or more), so the small cell can hold forms that a film wouldn't. They were all three neutral ones whose filled level lay within 0.3 eV of the conduction edge, three of 13 from there to 0.7, and seven of nine at +1 within 0.6, but none of 13 deeper forms. With electrons kept at the defect, 39 levels moved by 0.05 eV (root mean square; 4% of that gap), and 81 formation energies by 0.06, but 20 others, in which more than five atoms move over 0.5 Å, by 0.18 (15%). At the same structures, 16 r²SCAN levels differed in VASP by 0.04 eV, and 40 formation energies by 0.07 (root mean squares; 3 and 5% of the gap). From each method's conduction edge, 29 levels lay on average 0.57 eV higher in r²SCAN than in the RPA with G₀W₀'s edge, and 0.40 higher in HSE06 (19 and 14% of G₀W₀'s gap). DD-PBE0's and HISS's differed from the RPA's by 2 and 5% of it (root mean squares), though their gaps are 17% wider. Those tests were made before the hydroxyl was searched at −1. With about twice the starts its energy stayed within 0.05 eV at 17 of 24 sites, fell at six, by up to 0.3 eV (about 25% of r²SCAN's gap), and rose at one, by 0.4. A site then also starts from the whole cell's other minima, which lowered about one in eight, by a median of 0.3 eV and up to 1.2. Others may be missed by as much. In cells eight times as large, 20 forms with two electrons trapped beside one H were relaxed again too. Five of the nine whose filled level lay over r²SCAN's conduction edge or within 0.3 eV of it gave them to the band, but none of 11 deeper ones. With their electrons kept, their levels moved by 0.05 eV (root mean square; 3% of r²SCAN's gap). With the hydroxyl, 13 r²SCAN levels differed in VASP by 0.02 eV (2% of the gap), and 11 lay on average 0.57 eV over the RPA's, HSE06's 0.36 over, DD-PBE0's 0.04 under and HISS's 0.06 over (19, 12, 1 and 2% of G₀W₀'s gap). The correction for images puts its whole charge at the H, which by a model of two point charges lowers its level by about 0.02 eV.", "lab_check": "We found no measured thermodynamic level or formation energy of this defect in an amorphous film, so those and their trends with composition are unchecked. r²SCAN and HSE06 make H a shallow donor in crystalline ZnO, In₂O₃ and β-Ga₂O₃, as H or muonium is observed to be, while DD-PBE0 and HISS put its (+1/−1) level 0.3 eV under β-Ga₂O₃'s conduction edge. In dense amorphous InGaZnO₄ each method makes the lowest H⁺ stabler than the lowest H⁻ up to the conduction edge, in all eight cells, and in HSE06 no neutral atom was stable at any of 58 sites, as measured carriers and muons imply. A hydroxyl beside two trapped electrons, which was searched after that check, is stabler than the cell's lowest H⁺ at the edge in one of them in DD-PBE0 and HISS, and in none in r²SCAN or HSE06. With no bar set, H⁻'s filled level there (at the 50 or so sites where it stood out from the valence band) was on average 27% shallower in HSE06 than a measured state that grows with H but may be OH's, and 3 to 6% deeper in HISS and DD-PBE0. Five of hydrogen's harmonic wavenumbers in crystalline ZnO and In₂O₃ were 5.3% from measured ones in r²SCAN (root mean square, with the stretches' anharmonicity taken out), which just misses our bar of 5%. HSE06's gap of amorphous InGaZnO₄ is 21% under measured ones, and DD-PBE0's and HISS's are 8 to 9% over.", "cell": {"atoms": "Ga72 O108", "side_Å": 12.96, "film's_density_g/cm³": 5.26}, "site": "cell 8, site 156, an O that was chosen at random, apart from its cell's others", "cell's_gap_eV": {"r²SCAN": 2.52, "HSE06": 3.67, "DD-PBE0": 4.97, "HISS": 4.71, "HSE06, relaxed": 3.71}, "calculated_static_permittivity_in_the_correction": 11.1, "charges": [{"charge": "+1", "starting_structures": "62, of which 16 went to another place or bonding", "hydrogen_is": "a hydroxyl", "hydrogen": [{"nearest_O_Å": 0.987, "next_O_Å": 1.88, "between_those_O_Å": 2.86, "nearest_O's_metals": "Ga at 1.95 Å (5 O), Ga at 1.97 Å (6 O)", "Bader_charge_e": 0.6}], "from_the_chosen_site_Å": 3.4, "film's_change": {"furthest_move": "Ga by 1.07 Å", "move_over_0.5_Å": "2 Ga and 3 O", "bonds_broken": "3 Ga–O", "bonds_made": "3 Ga–O"}, "atoms_within_3.5_Å_xyz": "H 0.00 0.00 0.00; O 0.05 0.62 0.76; O 0.05 -1.36 -1.30; O 0.37 1.48 -1.75; Ga 0.41 -2.28 0.18; Ga -1.57 1.72 0.67; Ga 0.71 -0.43 2.30; O -0.77 -1.77 1.49; O 1.81 -1.47 1.13; Ga 1.09 -0.30 -2.36; Ga 1.12 2.46 -0.33; O -2.73 0.19 0.09; Ga -2.45 -1.41 0.98; O -0.18 3.06 0.90; Ga -1.29 1.75 -2.41; O 2.78 0.29 -2.00; O -2.17 2.58 -0.94", "H's_wavenumbers_cm⁻¹": [3286, 1228, 927], "formation_energy_eV": {"r²SCAN": 0.25, "HSE06": 0.55, "DD-PBE0": 1.09, "HISS": 0.96, "HSE06, relaxed": 0.58}, "of_which_the_images'_correction_in_r²SCAN_eV": 0.11, "to_add_for_a_free_energy_eV": {"for its H, against 0.05 bar of H₂": {"100 °C": 0.46}}}, {"charge": "0", "searched_without": "any start from the hydroxyl beside trapped electrons, which with one electron may be a form too, and the lowest", "starting_structures": "2, of which 1 trapped their charge elsewhere in the film and 1 gave electrons to the conduction band", "no_form": "r²SCAN found none here, and the hybrids weren't tried."}, {"charge": "−1", "searched_as": "H⁻ on metal", "starting_structures": "45, of which 8 went to another place or bonding and 3 gave electrons to the conduction band", "hydrogen_is": "H on metal", "hydrogen": [{"nearest_O_Å": 2.409, "its_metals": "Ga at 1.63 Å (3 O), Ga at 1.83 Å (4 O)", "Bader_charge_e": -0.45}], "from_the_chosen_site_Å": 3.18, "film's_change": {"furthest_move": "O by 1.10 Å", "move_over_0.5_Å": "1 O", "bonds_broken": "2 Ga–O", "bonds_made": "2 Ga–O"}, "atoms_within_3.5_Å_xyz": "H 0.00 0.00 0.00; Ga -0.32 1.20 -1.05; Ga -1.01 -1.06 1.10; O -2.39 -0.02 0.33; O 0.69 -1.50 1.82; O 1.40 1.11 -1.76; O -1.63 0.60 -2.25; O -0.46 2.94 -0.50; O 1.20 1.36 2.43; O 0.25 -3.20 -0.35; O -1.78 -0.47 2.72; Ga 2.46 -0.41 -2.14; Ga -2.97 -0.37 -1.37; O 2.45 -1.94 -1.25; Ga 1.56 -0.38 3.04; O -2.04 -2.65 0.89", "H's_wavenumbers_cm⁻¹": [1726, 1068, 498], "highest_filled_Kohn–Sham_level_with_over_8%_on_H,_where_near_or_over_the_valence_edge_eV": {"DD-PBE0": -4.85, "HISS": -4.55, "HSE06, relaxed": -3.59}, "formation_energy_eV": {"r²SCAN": 0.54, "HSE06": 0.4, "DD-PBE0": -0.14, "HISS": 0.02, "HSE06, relaxed": 0.37}, "of_which_the_images'_correction_in_r²SCAN_eV": 0.1, "to_add_for_a_free_energy_eV": {"for its H, against 0.05 bar of H₂": {"100 °C": 0.32, "250 °C": 0.44}}}, {"charge": "−1", "searched_as": "a hydroxyl beside two trapped electrons", "starting_structures": "84, of which 28 went to another place or bonding and 2 gave electrons to the conduction band", "hydrogen_is": "a hydroxyl", "hydrogen": [{"nearest_O_Å": 0.987, "next_O_Å": 1.69, "between_those_O_Å": 2.64, "nearest_O's_metals": "Ga at 1.89 Å (5 O), Ga at 1.99 Å (4 O)", "Bader_charge_e": 0.62}], "trapped_electrons": {"of_the_highest_filled_level": "Ga with 3 O has 26% (and gains 0.69 e), Ga with 4 O has 19% (and gains 0.45 e)", "closest_of_those_metals": "Ga–Ga at 2.54 Å, against 3.25 in the perfect film"}, "from_the_chosen_site_Å": 3.03, "film's_change": {"furthest_move": "O by 1.47 Å", "move_over_0.5_Å": "1 O", "bonds_broken": "2 Ga–O"}, "atoms_within_3.5_Å_xyz": "H 0.00 0.00 0.00; O -0.79 -0.18 -0.56; O 0.94 0.34 1.36; Ga -0.60 0.48 -2.32; O 0.20 -2.45 0.62; Ga -1.56 -1.99 -0.23; Ga 1.17 -1.47 1.88; Ga -1.30 2.40 0.12; O -1.72 1.45 1.63; Ga -0.47 0.60 2.71; O -0.66 2.23 -1.65; O 1.15 0.00 -2.63; Ga 2.44 1.35 0.91; O 2.11 2.03 -0.86; O -2.29 -1.54 1.50; O -0.15 -1.19 3.17; O 0.17 3.45 0.51", "H's_wavenumbers_cm⁻¹": [3265, 1153, 849], "trapped_electrons'_Kohn–Sham_level_eV": {"r²SCAN": -1.22, "HSE06": -1.95, "DD-PBE0": -3.09, "HISS": -2.59, "HSE06, relaxed": -1.99}, "formation_energy_eV": {"r²SCAN": 0.54, "HSE06": 0.3, "DD-PBE0": -0.23, "HISS": -0.02, "HSE06, relaxed": 0.27}, "of_which_the_images'_correction_in_r²SCAN_eV": 0.1, "to_add_for_a_free_energy_eV": {"for its H, against 0.05 bar of H₂": {"100 °C": 0.44}}, "relaxed_at_+1,_in_r²SCAN_at_the_lower_cutoff": {"over_the_form_given_at_+1_eV": 1.26, "film's_furthest_atom_from_its_first_place_Å": 1.05}}], "level_(+1/−1)_from_the_conduction_edge_eV": {"r²SCAN": 0.15, "HSE06": -0.12, "DD-PBE0": -0.66, "HISS": -0.49, "HSE06, relaxed": -0.15}, "that_level_with_each_form_at_−1_eV": {"searched as H⁻ on metal": {"r²SCAN": 0.15, "HSE06": -0.08, "DD-PBE0": -0.62, "HISS": -0.47, "HSE06, relaxed": -0.11}, "searched as a hydroxyl beside two trapped electrons": {"r²SCAN": 0.15, "HSE06": -0.12, "DD-PBE0": -0.66, "HISS": -0.49, "HSE06, relaxed": -0.15}}, "stable_charge_at_the_conduction_edge,_before_any_hop": {"r²SCAN": "+1", "HSE06": "−1", "DD-PBE0": "−1", "HISS": "−1", "HSE06, relaxed": "−1"}, "those_methods_agree_on_it": false, "notes": ["At charge +1, the film doesn't go back once the defect is undone, but in r²SCAN stays 0.17 eV over where it began."], "note_on_the_runs": "A run of rough relaxations has up to four, with the time of all and the steps of the longest.", "run_times": ["rough r²SCAN relaxations of a search, in our DFT code, 33 runs (180 to 181 atoms): 46 to 701 s each on 8 vCPUs (AMD EPYC, Intel Xeon).", "relaxations with a learned potential, and not DFT, 2 runs (181 atoms): 7 to 8 s each on one shared H100.", "rough r²SCAN relaxations of a search, in our DFT code, 26 runs (180 to 181 atoms): 73 to 3,036 s each on 4 vCPUs (AMD EPYC, Intel Xeon).", "r²SCAN relaxation and single point, in our DFT code, 5 runs (180 to 181 atoms): 173 to 269 s each on 8 vCPUs (AMD EPYC).", "single points in HSE06, DD-PBE0, HISS, with the search for lower states, in our DFT code, 2 runs (181 atoms): 43 to 44 s each on one H100.", "HSE06 relaxation and single point, in our DFT code, 2 runs (181 atoms): 24 to 25 s each on one H100.", "r²SCAN force constants by finite differences, in our DFT code, 3 runs (181 atoms): 322 to 365 s each on 8 vCPUs (AMD EPYC).", "single points in HSE06, DD-PBE0, HISS, with the search for lower states, in our DFT code, 2 runs (180 to 181 atoms): 46 to 50 s each on one H200.", "HSE06 relaxation and single point, in our DFT code, 2 runs (180 to 181 atoms): 30 to 32 s each on one H200.", "the molecule H₂ in each method, in our DFT code (2 atoms): 47 s on one H200.", "single points in r²SCAN, HSE06, DD-PBE0, HISS, with the search for lower states, in our DFT code (180 atoms): 123 s on one H200.", "single points in HSE06, with the search for lower states, in our DFT code (180 atoms): 40 s on one H200."]}